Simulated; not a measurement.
{"formula": "Sc2VPd9", "space_group": "P4/mmm", "property": "magnetic moments under pressure", "method": {"name": "r²SCAN, from cells of slightly less and more volume with the shape and atoms relaxed, at 0 K", "program": "dft", "known_error": "In our tests of r²SCAN on three strongly magnetic metals, the net moment's fall with pressure was within 12% of the measured one in two of them, but three times too small in YFe₂, and in 29 crystals whose d ln m/d ln V was 1 or more, another meta-GGA found no magnetic order in half, and typically differed by a factor of two in the rest."}, "notes": ["The remaining notes are on the crystal's structure and ground state.", "r²SCAN can give a metal moments that are too large, or that the real one lacks, and can choose the wrong order."], "structure": {"cell": {"a": 3.935, "c": 11.847}, "sites": [["Sc", "2g", 0, 0, 0.3335], ["V", "1a", 0, 0, 0], ["Pd", "1c", 0.5, 0.5, 0], ["Pd", "2e", 0, 0.5, 0.5], ["Pd", "2h", 0.5, 0.5, 0.3292], ["Pd", "4i", 0, 0.5, 0.1584]], "relaxed_in": "r²SCAN", "starting_structure": "a calculated one from the Alexandria database"}, "values": {"log_moment_slope_with_log_volume": 2.77, "hydrostatic_bulk_modulus_GPa": 166}, "ground_state": {"method": "r²SCAN", "program": "dft", "energy_above_hull_meV_per_atom": 0, "magnetic_order": "antiferromagnetic"}, "notes_on_the_results": {"notes": ["With 2% less and more volume (steps of 0.02 in ln V), and the shape and atoms relaxed, in the same magnetic order, the pressure changes by +3.50 and −3.16 GPa, which is a bulk modulus of 166 GPa. Each 1% of volume changes a by 0.33% and c by 0.33%.", "The integral of the spin density's size, which is 0.18 μB per atom, changes by −5.70% when squeezed and by +5.38% when stretched, so d ln m/d ln V is 2.77."]}, "run_times": {"this_property": ["r²SCAN relaxation in a fixed cell, 5 runs (24 atoms, 243 k-points, spin-polarised): from 46 s (1 step) to 73 s (3 steps) on 16 vCPUs (AMD EPYC), summing to 4.5 min."]}}